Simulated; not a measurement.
{"formula": "Fe7C3", "space_group": "Pnma", "property": "the elastic constants, and the bulk, shear and Young's moduli, in a hybrid", "method": {"name": "small strains in a hybrid, starting from the crystal as relaxed in HSEsol", "program": "dft", "run_in": "HSEsol", "as_run": ["There are no elastic constants in HSEsol. A strained cell's energy doesn't fit a stress that is linear in the strain, as happens near an instability. That was in r²SCAN at HSEsol's lattice, where the cells are first relaxed, so none was run in HSEsol."], "in_general": "The crystal is strained slightly along each independent direction, in the hybrid that relaxed it and its own magnetic order. Each cell's atoms are relaxed on a coarse k-mesh, and r²SCAN's change of stress on a fine one corrects for that, except in a magnetic or correlated insulator, or where a strain nearly closes r²SCAN's gap. The moduli are Hill's means at 0 K. The DFT code relaxes the crystal and each strained cell's atoms, and gives the stresses. Our own scripts combine them and fit the constants."}, "values": {"bulk_modulus_in_GPa": null, "shear_modulus_in_GPa": null, "Young's_modulus_in_GPa": null}, "structure": {"cell": {"a": 4.249, "b": 7.071, "c": 12.306}, "sites": [["Fe", "4c", 0.029, 0.25, 0.1218], ["Fe", "4c", 0.2457, 0.25, 0.9173], ["Fe", "4c", 0.2467, 0.25, 0.7094], ["Fe", "8d", 0.0277, 0.0607, 0.3141], ["Fe", "8d", 0.2507, 0.5672, 0.0243], ["C", "4c", 0.4723, 0.25, 0.0636], ["C", "8d", 0.0307, 0.0291, 0.8403]], "relaxed_in": "HSEsol", "starting_structure": "a calculated one from the Materials Project"}, "notes_on_the_results": {"notes": ["There are no elastic constants in HSEsol. A strained cell's energy doesn't fit a stress that is linear in the strain, as happens near an instability. That was in r²SCAN at HSEsol's lattice, where the cells are first relaxed, so none was run in HSEsol."]}, "run_times": {"this_calculation": ["r²SCAN relaxation in a fixed cell for the elastic constants, 7 runs (40 atoms, 308 k-points, spin-polarised): from 16 min to 52 min (both of those: 8 steps) on 16 vCPUs (AMD EPYC), summing to 4.2 h."]}}